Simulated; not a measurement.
{"formula": "Ba2SrSbO6", "space_group": "Fm-3m", "property": "Mössbauer parameters", "of": {"nucleus": "121Sb"}, "method": {"name": "r²SCAN", "program": "dft", "known_error": "In our tests its isomer shifts missed 16 measured ones by 0.5 mm/s on average, and its quadrupole couplings missed 83 measured ones of various elements, three of them Sb's, by 10% in the median."}, "notes": ["The parameters are for atoms at rest. Velocities are for the γ ray of 37.13 keV.", "The hyperfine field rests on the calculated magnetic order, leaves out its orbital and dipolar parts, and isn't given as a value. At Sb in Pd₂MnSb it was 15% too large (Phys. Rev. C 13, OSTI 7362589).", "The isomer shift is against InSb, from the density at the nucleus by a straight line that is fitted to the measured shifts of 16 sites. In our tests that line put InSb itself at +0.47 mm/s, and not at zero. How well it ranks similar crystals hasn't been tested.", "The values leave out spin–orbit coupling.", "The remaining notes are on the crystal's structure and ground state.", "r²SCAN can give a metal moments that are too large, or that the real one lacks, and can choose the wrong order."], "caution": "The crystal's structure or ground state is in some doubt; see the notes after the results.", "values": {"sites": {"Sb": {"isomer_shift_mm_per_s": 8.47, "quadrupole_coupling_mm_per_s": 0, "contact_hyperfine_field_T": null}}}, "structure": {"cell": {"a": 8.698}, "sites": [["Ba", "8c", 0.25, 0.25, 0.25], ["Sr", "4a", 0, 0, 0], ["Sb", "4b", 0.5, 0.5, 0.5], ["O", "24e", 0.2731, 0, 0]], "relaxed_in": "r²SCAN", "starting_structure": "a calculated one from the Open Quantum Materials Database"}, "ground_state": {"method": "r²SCAN", "program": "dft", "energy_above_hull_meV_per_atom": 61, "magnetic_order": "ferromagnetic"}, "notes_on_the_results": {"notes": ["At Sb the calculation gives a contact hyperfine field of −9.2 T, counted as positive along the crystal's net spin moment.", "By Löwdin's projections, Sb's valence shell holds 0.94 s and 1.80 p electrons. These counts move charge from anions to cations, so they compare only between sites with like neighbours, and to about 0.03 electron. In a few test crystals an s electron was worth about −19 mm/s of shift, and a p electron +1.", "The remaining notes are on the crystal's structure and ground state.", "The crystal's carriers and moments are those of holes in its anions' p bands. A functional without exact exchange spreads such holes too far, and so can a hybrid on the same symmetric structure. A real crystal would probably trap them, on single anions or in bonds between two, and not be a magnetic metal."]}, "run_times": {"this_property": ["r²SCAN single point with electric field gradients, 2 runs (10 atoms, spin-polarised): 9 s (11×11×11 k-mesh) and 37 s (14×14×14 k-mesh) on 16 vCPUs.", "r²SCAN single point (10 atoms, 8×8×8 k-mesh, spin-polarised): 42 s on 4 vCPUs (Intel Xeon).", "Together these used 15 vCPU-minutes."]}}